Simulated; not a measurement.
{"formula": "Ca2Pd3Ga5", "space_group": "Ibam", "property": "electric field gradients and quadrupole couplings", "method": {"name": "r²SCAN", "program": "our DFT code", "known_error": "In our tests on 74 crystals, 83 quadrupole couplings of various elements lay typically 10% from the measured ones, and within 25% four times in five, though small ones can be far off."}, "notes": ["The gradients are for atoms at rest. Vzz is the tensor's principal value of largest size. A coupling is the size of eQVzz/h, for the isotope's tabulated quadrupole moment Q (Stone, IAEA, INDC(NDS)-0833, 2021). A site's number counts its element's sites in the structure's order."], "caution": "Some of these results are doubtful; see the notes after them.", "structure": {"cell": {"a": 10.113, "b": 12.823, "c": 5.762}, "sites": [["Ca", "8j", 0.2272, 0.36, 0], ["Pd", "4a", 0, 0, 0.25], ["Pd", "8j", 0.092, 0.6447, 0], ["Ga", "4b", 0.5, 0, 0.25], ["Ga", "8g", 0, 0.2082, 0.25], ["Ga", "8j", 0.1684, 0.0967, 0]], "relaxed_in": "r²SCAN", "starting_structure": "a calculated one from the Open Quantum Materials Database"}, "values": {"sites": {"Ca": {"Vzz_1e21_V_per_m2": 1.25, "asymmetry": 0.07, "isotope": "43Ca", "quadrupole_coupling_size_MHz": 1.23, "highest_NQR_line_MHz": 0.264}, "Pd1": {"Vzz_1e21_V_per_m2": -1.83, "asymmetry": 0.88, "isotope": "105Pd", "quadrupole_coupling_size_MHz": 29.2, "highest_NQR_line_MHz": 7.87}, "Pd2": {"Vzz_1e21_V_per_m2": -4.07, "asymmetry": 0.82, "isotope": "105Pd", "quadrupole_coupling_size_MHz": 65.0, "highest_NQR_line_MHz": 17.7}, "Ga1": {"Vzz_1e21_V_per_m2": -7.69, "asymmetry": 0.6, "Vzz_axis": "along b", "isotope": "69Ga", "quadrupole_coupling_size_MHz": 31.8, "highest_NQR_line_MHz": 16.8}, "Ga2": {"Vzz_1e21_V_per_m2": -3.87, "asymmetry": 0.85, "Vzz_axis": "along b (towards a neighbouring Pd)", "isotope": "69Ga", "quadrupole_coupling_size_MHz": 16.0, "highest_NQR_line_MHz": 8.92}, "Ga3": {"Vzz_1e21_V_per_m2": -6.13, "asymmetry": 0.64, "Vzz_axis": "towards a neighbouring Pd", "isotope": "69Ga", "quadrupole_coupling_size_MHz": 25.3, "highest_NQR_line_MHz": 13.5}}}, "ground_state": {"method": "r²SCAN", "program": "our DFT code", "energy_above_hull_meV_per_atom": 0, "magnetic_order": "none"}, "notes_on_the_results": {"notes": ["By Löwdin's projections, Ga1's p orbital along the axis of Vzz holds 0.83 electrons, and the two across it 0.68 each on average; Ga2's p orbital along the axis of Vzz holds 0.81 electrons, and the two across it 0.73 each on average; Ga3's p orbital along the axis of Vzz holds 0.82 electrons, and the two across it 0.73 each on average. These counts move charge from anions to cations, so they compare only between sites with like neighbours, and to about 0.03 electron. In our tests an imbalance of under 0.2 electron followed the gradient poorly.", "The gradient at Pd1 and Pd2 is what is left of large parts that cancel. In our repeats of gradients over 0.3 × 10²¹ V/m² that passed our other checks, our DFT code's and VASP's sizes differed by over a quarter at 3 of 36 sites of Pd and 12 of 55 of Pt.", "At Ca, Pd1 and Pd2, a coarser mesh of k-points may change the gradient by up to a quarter, or by 0.04 × 10²¹ V/m² where it is small.", "Where the asymmetry is near 1, Vzz's sign and axis say little."]}, "run_times": {"this_property": ["Our DFT code, r²SCAN single point with electric field gradients, 2 runs (20 atoms): 16 s (288 k-points) and 28 s (540 k-points) on 16 vCPUs (AMD EPYC).", "Our DFT code, r²SCAN single point (20 atoms, 288 k-points): 35 s on 16 vCPUs (AMD EPYC).", "Together these used 21 vCPU-minutes."]}}